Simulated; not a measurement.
{"formula": "Mn4P6N12S", "space_group": "I-43m", "property": "relaxed structure and formation energy", "method": {"name": "r²SCAN", "program": "dft", "known_error": "On compounds other than oxides and halides in our tests, it missed measured formation enthalpies by 0.06 eV per atom and volumes by 1.6% on average. Its competing phases and elements may have used any of our builds. Put on one zero, their energies agreed within 0.13 meV per atom in nine of ten, but about one magnetic run in fifty ended in another state."}, "notes": ["A learned potential took the relaxation's first steps, and DFT finished it. No distortion of lower symmetry was looked for, except any that an order of spins or orbitals brings, so the crystal may be unstable against one.", "The hull is built from a list of measured and predicted phases of these elements, in the same method. Most of those were relaxed by a learned potential and then loosely by DFT, which in a few left the potential's cell as it was.", "In our tests the cohesive energies of 22 transition metals missed by 0.4 eV per atom on average, and a compound carries its elements' errors in proportion.", "Our list of phases has no other structure of this formula, so none was compared.", "r²SCAN can choose the wrong magnetic order, or give one to a crystal that really has none."], "caution": "Some of these results are doubtful; see the notes after them.", "structure": {"cell": {"a": 8.31}, "sites": [["Mn", "8c", 0.1669, 0.1669, 0.1669], ["P", "12d", 0.25, 0.5, 0], ["N", "24g", 0.1424, 0.1424, 0.4182], ["S", "2a", 0, 0, 0]], "relaxed_in": "r²SCAN", "before_relaxation": {"source": "a guess, made by putting other elements into another crystal's structure, and relaxing or resizing it with learned potentials", "space_group": "I-43m", "cell": {"a": 8.309}, "sites": [["Mn", "8c", 0.1674, 0.1674, 0.1674], ["P", "12d", 0.25, 0.5, 0], ["N", "24g", 0.1435, 0.1435, 0.4201], ["S", "2a", 0, 0, 0]]}}, "values": {"formation_energy_eV_per_atom": -0.745, "energy_above_hull_meV_per_atom": 0, "cohesive_energy_eV_per_atom": 4.82, "band_gap_eV": 3.2, "gap_is_direct": true, "least_direct_gap_eV": 3.2, "density_g_per_cm3": 3.51, "volume_Å3_per_atom": 12.47, "magnetic_order": "antiferromagnetic", "kind_of_order_is_decided_in_this_method": true, "net_moment_μB_per_formula_unit": 0.0, "dimensions_of_bonding": 3, "is_polar": false, "nearest_neighbours_Å": {"P–N": 1.63, "Mn–N": 2.11, "Mn–S": 2.4}, "neighbours": {"Mn": "3 N at 2.11 Å and 1 S at 2.40 Å [MnN₃S tetrahedron, angles 100 to 117°]", "P": "4 N at 1.63 Å", "N": "2 P at 1.63 Å (128° apart) and 1 Mn at 2.11 Å", "S": "4 Mn at 2.40 Å"}, "shortest_distances_of_other_pairs_Å": {"Mn–Mn": 3.92}, "lowest_mixture_of_other_formulas": [{"formula": "P3N5", "space_group": "C2/c", "share_of_atoms": 0.522, "formation_energy_eV_per_atom": -0.421, "structure_is_from": "the Materials Project"}, {"formula": "Mn2PN3", "space_group": "Cmc2_1", "share_of_atoms": 0.391, "formation_energy_eV_per_atom": -0.678, "structure_is_from": "our own calculations"}, {"formula": "MnS", "space_group": "F-43m", "share_of_atoms": 0.087, "formation_energy_eV_per_atom": -1.12, "structure_is_from": "the Materials Project"}], "energy_above_that_mixture_meV_per_atom": -162}, "notes_on_the_results": {"notes": ["Through its 3 N and 1 S, Mn shares corners with 3 Mn (Mn–S–Mn 109°) and 6 P. Through its 4 N, P shares corners with 4 Mn and 4 P (P–N–P 128°).", "The formation energy is relative to antiferromagnetic δ-Mn (lower in r²SCAN than its usual form), black P (measured enthalpies usually start from red P or else from white P, which lies higher), N₂ molecules and orthorhombic S₈.", "The MnS in the mixture lies 45 meV per atom below its usual form, which is in space group Fm-3m (COD 9008675).", "The relaxed crystal is itself among the listed phases, one built by analogy with a form of Zn₄P₆N₁₂S.", "The band gap is direct, at Γ.", "Without a U, the gap in r²SCAN of a compound with moments on an open d shell can be several times too narrow."]}, "run_times": {"relaxation_and_ground_state": ["The learned potential PET-OMat, first guess at the structure, which DFT may not use (23 atoms): 6 s on 4 vCPUs (AMD EPYC).", "r²SCAN single point, 7 runs (spin-polarised): from 14 s (23 atoms, 32 k-points, light settings) to 25 s (23 atoms, 5×5×5 k-mesh) on 4 vCPUs (AMD EPYC), summing to 2.1 min.", "r²SCAN single point, 3 runs (spin-polarised): from 11 s (46 atoms, 16 k-points, light settings) to 27 s (23 atoms, 192 k-points) on 16 vCPUs (AMD EPYC), summing to 52 s.", "r²SCAN relaxation, 2 runs (23 atoms, 32 k-points, spin-polarised, 5 steps): 11 to 12 s each on 16 vCPUs (AMD EPYC).", "r²SCAN single point with band energies, 2 runs (23 atoms, 192 k-points, spin-polarised): 35 s (bands at 20 k-points) and 39 s (bands at 52 k-points) on 16 vCPUs (AMD EPYC).", "Together these used 49 vCPU-minutes."]}}